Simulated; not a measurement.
{"formula": "C13H17BrClNO2", "space_group": "P2_1", "property": "band gap", "method": {"name": "HSE06, without phonons or spin–orbit coupling, but for the values that name the coupling", "program": "dft", "known_error": "In our tests on crystals of molecules or rare-gas atoms, HSE06's gap was 2 to 4.6 eV narrower than our G₀W₀'s and 3.8 narrower than one measured band gap, though 0.3 above one edge of absorption."}, "notes": ["Coordinates of k are in the reciprocal axes of the conventional cell."], "values": {"band_gap_eV": 5.52, "gap_type": "indirect", "valence_top_at": "Γ", "conduction_bottom_at": "zone-boundary point k = (0.5, 0, 0)", "least_direct_gap_eV": 5.57, "least_direct_gap_at": "zone-boundary point k = (0.5, 0, 0)", "band_gap_with_spin_orbit_eV": 5.52}, "structure": {"cell": {"a": 8.766, "b": 4.691, "c": 16.423, "beta": 89.34}, "sites": [["C", "2a", 0.0339, -0.0023, 0.2149], ["C", "2a", 0.04, 0.4307, 0.866], ["C", "2a", 0.0807, 0.7364, 0.6543], ["C", "2a", 0.1037, 0.5946, 0.7363], ["C", "2a", 0.1462, 0.6934, 0.5077], ["C", "2a", 0.1653, 0.6591, 0.8723], ["C", "2a", 0.196, 0.6262, 0.5908], ["C", "2a", 0.322, 0.5625, 0.9013], ["C", "2a", 0.3895, 0.2122, 0.3878], ["C", "2a", 0.4126, 0.3598, 0.8467], ["C", "2a", 0.4383, 0.3822, 0.6951], ["C", "2a", 0.4576, 0.5, 0.7681], ["C", "2a", 0.4655, 0.5387, 0.6162], ["H", "2a", 0.0342, 0.1924, 0.367], ["H", "2a", 0.0394, 0.9328, 0.0826], ["H", "2a", 0.0892, 0.2177, 0.8607], ["H", "2a", 0.0914, 0.9673, 0.6596], ["H", "2a", 0.0946, 0.8203, 0.2422], ["H", "2a", 0.1273, 0.8323, 0.9124], ["H", "2a", 0.1711, 0.3988, 0.727], ["H", "2a", 0.1996, 0.3923, 0.5942], ["H", "2a", 0.2916, 0.0742, 0.3781], ["H", "2a", 0.3484, 0.1648, 0.8346], ["H", "2a", 0.3911, 0.7496, 0.915], ["H", "2a", 0.3775, 0.3124, 0.4474], ["H", "2a", 0.3893, 0.3795, 0.3417], ["H", "2a", 0.3905, 0.1686, 0.6909], ["H", "2a", 0.4647, 0.3849, 0.5659], ["H", "2a", 0.5151, 0.2993, 0.8803], ["H", "2a", 0.5051, 0.7133, 0.7728], ["O", "2a", 0.1831, 0.7769, 0.7914], ["O", "2a", 0.3428, 0.7446, 0.6023], ["N", "2a", 0.1081, 0.7434, 0.4422], ["Br", "2a", 0.289, 0.3891, 0.0102], ["Cl", "2a", 0.1715, 0.2839, 0.2038]], "relaxed_in": "r²SCAN+rVV10", "starting_structure": "a measured one from the Crystallography Open Database"}, "ground_state": {"method": "r²SCAN+rVV10", "program": "dft", "energy_above_hull_meV_per_atom": 264, "band_gap_eV": 4.5, "magnetic_order": "none"}, "notes_on_the_results": {"notes": ["Spin–orbit coupling doesn't change the gap in r²SCAN on this structure, and so is taken not to change HSE06's.", "The remaining notes are on the crystal's structure and ground state.", "Its volume ends 5% smaller than in the measured structure from which it began. The calculation leaves out thermal and zero-point expansion."]}, "run_times": {"this_property": ["HSE06 single point with band energies (70 atoms, 8 k-points, bands at 5 k-points): 50 s on 16 vCPUs (AMD EPYC).", "r²SCAN single point, 2 runs (70 atoms): 11 s (16 k-points) and 27 s (70 k-points) on 16 vCPUs (AMD EPYC).", "r²SCAN single point with band energies, 2 runs (70 atoms, 16 k-points): 27 s (bands at 25 k-points) and 39 s (bands at 54 k-points) on 16 vCPUs (AMD EPYC).", "r²SCAN+SOC single point with band energies (70 atoms, 16 k-points, with a search for the band edges over many further k-points): 2.2 min on 16 vCPUs (AMD EPYC).", "Together these used 76 vCPU-minutes.", "Of these, the runs added for a study of the band edges with spin–orbit coupling (methods run: r²SCAN, r²SCAN+SOC) used 63 vCPU-minutes.", "A calculation may also rest on runs that weren't added for it."]}}